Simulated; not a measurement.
{"material": "amorphous SiO₂/largely crystalline HfO₂ with an oxide layer of 75% Al and 25% Gd", "family": "dipole layers between amorphous silica and largely crystalline hafnia", "design": {"dopant": "Al", "codopant": "Gd", "share": 25}, "added_cations_1e14_per_cm2": {"Al": 5.44, "Gd": 1.81}, "method": "Learned potentials made this structure. NEP89 quenched the two films, and PET-MAD relaxed them, and then, with every mass set to 25 u, melted the middle of the stack at 5000 K, held it at 3200 K for 4.5 ps, cooled it to 1400 K in 9 ps and then to 100 K, and relaxed it. r²SCAN in VASP at 420 eV (PAW, Γ point, dipole correction) then relaxed it for up to 12 steps, towards 0.12 eV/Å. Atoms tagged 0 stayed where the potentials put them, and those tagged 2 moved as one body. A threshold shift is the vacuum step of a blank, which is the same stack with a layer of HfO₂, less this stack's. The learned potential is poor for open 4f shells, so it melted Y in place of Gd, and only the DFT relaxation tells the two apart. There Gd is trivalent, with its 4f electrons held in the core, so their levels are left out of the gap. Our DFT code has no PAW file of Eu, Gd or Yb with 4f in the core, so VASP calculated these cells. The undoped ones are our DFT code's.", "check_against_measurements": "This method missed its check: for six elements, differences between mean shifts were 0.32 V off, where 0.25 was allowed and predicting no change gives 0.44. That supports a large change's direction, and not its size. The other quantities are unchecked. Measured with Al alone, in other stacks: +40 mV for each 10¹⁴/cm² (Suarez-Segovia et al., IEEE Electron Device Letters), and +0.12 V for 0.56 nm of its oxide (Zheng et al., IEEE Transactions on Electron Devices, 2022). Measured with Gd alone, in other stacks: about −0.35 V from a cap of unknown dose, though +0.11 V without the gate's silicon overlayer (Caraveo-Frescas et al., Applied Physics Letters, 2012).", "limits": "There is no silicon channel, gate metal or fixed charge, and the layer was put at the interface by hand. The potentials have no explicit long-range electrostatics. PET-MAD's energies favour large dipoles more than r²SCAN's do, so it probably exaggerates differences between layers. The slab's free faces can set its gap. The melt's height is fixed by an assumed volume for each oxide, which the added thickness mostly repeats.", "note": "This is one small glass. Its step scatters from glass to glass by 0.6 to 1.2 V, depending on the layer, so only the mean of many is a prediction. A state's shares are of its weight inside VASP's PAW spheres, and another division would give other shares.", "zero_of_the_shifts": "The blank only adds HfO₂ to HfO₂, which should shift nothing, yet its vacuum step lies 0.26 ± 0.05 V from that of the stack with no layer, for an unknown cause. So the zero of these shifts is unsure by about that much, and those from the blank were mostly more negative than the measured ones. This layer's mean shift is negative from the blank and positive from the stack with no layer, so the calculation doesn't show which way it moves a threshold.", "threshold_shift_of_all_cells_V": {"mean": -0.094, "standard_error": 0.076, "cells": 127, "mean_from_the_stack_with_no_layer": 0.171}, "r2SCAN": {"vacuum_step_hafnia_less_silica_eV": -0.093, "slab_gap_eV": 4.144, "highest_filled_state_shares": {"O": 0.94, "Si": 0.0, "Hf": 0.06, "Gd": 0.0, "Al": 0.0}, "lowest_empty_state_shares": {"O": 0.35, "Si": 0.13, "Hf": 0.12, "Gd": 0.39, "Al": 0.01}, "threshold_shift_V": -1.762, "largest_force_left_eV_per_angstrom": 0.096, "dopants": {"Al": {"effective_coordination_number": 4.54, "oxygen_bond_angstrom": 1.809, "share_of_its_oxygens_on_Si": 0.3, "share_of_its_oxygens_on_Hf": 0.74}, "Gd": {"effective_coordination_number": 4.24, "oxygen_bond_angstrom": 2.227, "share_of_its_oxygens_on_Si": 0.3, "share_of_its_oxygens_on_Hf": 0.7}}, "Si_O_Si_bridges": 42, "oxygens_on_one_Si": 12, "O_O_bonds": 0}, "structure_from_the_learned_potentials": {"cell_angstrom": [10.5, 10.5, 29.0], "elements": "O O O O O O O O O O Si O O Si O Si O Si Si Si O O Si O Si Si O O O O O O O O O Si Si Si Si O O O O Si Si Si Si O O O O O O Si O Si Si Si O Si Si O O O Si O O O O O O O Hf O O Hf O O O Hf Hf O Hf O Hf Hf Hf Hf O Hf O O Hf O O O Hf Hf Hf O O O O O O O O O O O O Hf Hf O Hf Hf O O O Hf O O Hf O O O O O Hf O O O O O O Hf O O Hf O O O O Hf O O Gd Al O O O Al Al Al O O Al Al Gd O O O O O", "tags": "00000010100110011001011100111000000101111111001101010010101110101011111111121122221111221121212211222221111222121122121111112121212212212211222211111111111111111111", "positions_angstrom": [[5.554, 1.892, 6.425], [6.562, 4.452, 5.917], [10.26, 9.547, 7.862], [0.335, 1.472, 8.981], [4.855, 10.169, 7.79], [3.696, 0.195, 5.449], [8.733, 2.185, 11.871], [0.95, 10.071, 5.536], [1.877, 9.639, 12.946], [6.982, 8.707, 7.89], [5.445, 3.518, 6.719], [5.25, 1.873, 14.361], [4.282, 0.718, 11.63], [2.313, 3.588, 6.353], [0.058, 5.784, 8.128], [3.487, 7.322, 9.813], [8.428, 6.686, 19.891], [0.138, 5.9, 6.514], [1.889, 1.726, 8.585], [2.424, 9.612, 14.492], [4.656, 7.613, 8.695], [2.043, 7.114, 9.119], [7.495, 0.296, 16.389], [9.579, 4.572, 11.764], [2.177, 0.62, 5.909], [10.296, 10.442, 9.191], [7.04, 4.267, 12.295], [1.716, 1.452, 11.899], [7.931, 3.69, 9.846], [8.821, 9.131, 5.832], [3.919, 3.954, 6.261], [5.776, 3.847, 8.309], [0.394, 7.495, 6.164], [2.238, 0.575, 7.517], [6.264, 9.827, 5.649], [4.601, 9.633, 11.312], [7.304, 8.705, 6.277], [3.155, 1.794, 11.226], [0.819, 6.103, 9.499], [0.156, 6.517, 13.111], [8.891, 0.125, 10.036], [6.378, 5.726, 10.299], [3.429, 8.653, 10.758], [2.72, 4.804, 11.31], [7.601, 5.665, 6.359], [6.919, 4.729, 9.113], [8.652, 0.578, 11.601], [4.954, 9.184, 12.809], [7.612, 5.646, 7.982], [3.691, 5.983, 10.745], [9.173, 5.46, 5.913], [9.971, 0.108, 12.481], [2.057, 3.175, 7.9], [10.387, 9.056, 6.32], [0.845, 9.886, 10.37], [5.102, 0.3, 6.305], [6.699, 5.856, 11.917], [5.566, 8.991, 8.655], [1.492, 4.785, 10.249], [0.984, 10.457, 11.898], [8.302, 3.654, 11.43], [7.103, 7.134, 5.822], [3.032, 5.518, 15.158], [1.957, 2.213, 5.487], [9.66, 6.203, 11.928], [1.336, 4.87, 6.003], [5.759, 9.512, 10.178], [8.102, 6.694, 12.088], [3.578, 3.352, 11.516], [10.26, 6.776, 10.514], [3.041, 1.618, 9.657], [7.272, 0.138, 12.247], [6.174, 0.134, 13.901], [8.231, 9.348, 16.572], [7.624, 5.765, 17.236], [1.435, 7.145, 22.019], [10.223, 4.498, 18.08], [8.497, 1.66, 19.94], [8.434, 5.78, 23.494], [10.185, 4.48, 23.123], [4.937, 1.896, 22.022], [4.937, 5.777, 23.491], [10.089, 1.006, 18.847], [0.854, 6.751, 15.613], [10.167, 8.56, 16.519], [9.648, 5.427, 16.359], [6.683, 9.729, 23.121], [6.688, 4.484, 23.122], [2.515, 4.242, 18.714], [6.686, 5.882, 19.211], [6.683, 8.256, 21.729], [0.252, 1.936, 17.066], [1.434, 1.894, 22.023], [1.507, 1.525, 19.49], [1.434, 8.585, 23.544], [8.433, 0.527, 23.498], [7.078, 7.64, 16.211], [10.223, 5.933, 19.406], [10.183, 9.731, 23.122], [3.186, 3.006, 21.737], [10.185, 3.006, 21.735], [8.432, 8.586, 23.541], [4.938, 3.337, 23.548], [3.242, 8.158, 14.58], [10.123, 7.048, 17.777], [10.327, 9.753, 18.149], [3.48, 8.998, 19.049], [4.931, 0.527, 23.494], [10.185, 8.256, 21.732], [3.185, 8.258, 21.732], [5.906, 0.046, 16.122], [8.434, 7.144, 22.016], [3.507, 0.405, 19.422], [8.425, 3.722, 15.872], [4.934, 7.145, 22.017], [3.186, 4.48, 23.124], [1.135, 9.459, 15.478], [1.436, 5.776, 23.492], [4.975, 6.996, 19.915], [6.581, 1.682, 19.173], [0.295, 4.271, 14.978], [3.14, 2.841, 15.858], [2.083, 2.688, 17.568], [1.485, 6.782, 19.862], [8.436, 3.337, 23.548], [8.059, 1.208, 17.59], [10.182, 5.728, 21.536], [7.993, 0.866, 14.924], [8.435, 1.894, 22.023], [5.632, 10.331, 19.041], [1.434, 3.334, 23.551], [3.177, 0.479, 21.537], [7.045, 3.838, 18.976], [3.185, 5.729, 21.537], [10.18, 0.478, 21.538], [3.214, 5.979, 19.232], [4.934, 8.585, 23.545], [6.682, 0.479, 21.537], [6.703, 3.855, 16.919], [4.756, 1.987, 19.968], [1.432, 0.526, 23.496], [6.686, 5.729, 21.534], [6.688, 3.007, 21.734], [3.183, 9.732, 23.122], [5.463, 4.472, 15.509], [5.251, 7.0, 15.617], [4.082, 3.731, 14.079], [5.184, 8.634, 18.967], [3.291, 1.074, 17.564], [3.45, 0.227, 14.935], [5.074, 5.183, 17.996], [5.109, 7.757, 13.97], [2.526, 7.104, 15.82], [4.413, 1.352, 16.066], [6.589, 8.681, 14.484], [3.207, 6.793, 17.376], [4.431, 5.648, 16.401], [1.22, 5.562, 14.156], [9.763, 2.319, 15.134], [2.306, 4.916, 12.857], [8.882, 7.15, 15.488], [5.644, 2.225, 17.308], [5.524, 6.409, 12.857], [6.433, 7.791, 18.118]]}, "structure_after_r2SCAN": {"cell_angstrom": [10.5, 10.5, 29.0], "elements": "O O O O O O O O O O Si O O Si O Si O Si Si Si O O Si O Si Si O O O O O O O O O Si Si Si Si O O O O Si Si Si Si O O O O O O Si O Si Si Si O Si Si O O O Si O O O O O O O Hf O O Hf O O O Hf Hf O Hf O Hf Hf Hf Hf O Hf O O Hf O O O Hf Hf Hf O O O O O O O O O O O O Hf Hf O Hf Hf O O O Hf O O Hf O O O O O Hf O O O O O O Hf O O Hf O O O O Hf O O Gd Al O O O Al Al Al O O Al Al Gd O O O O O", "tags": "00000010100110011001011100111000000101111111001101010010101110101011111111121122221111221121212211222221111222121122121111112121212212212211222211111111111111111111", "positions_angstrom": [[5.554, 1.892, 6.425], [6.562, 4.452, 5.917], [10.26, 9.547, 7.862], [0.335, 1.472, 8.981], [4.855, 10.169, 7.79], [3.696, 0.195, 5.449], [8.786, 2.112, 11.785], [0.95, 10.071, 5.536], [2.018, 9.579, 12.946], [6.982, 8.707, 7.89], [5.445, 3.518, 6.719], [5.52, 1.727, 14.416], [4.331, 0.681, 11.629], [2.313, 3.588, 6.353], [0.058, 5.784, 8.128], [3.496, 7.323, 9.819], [8.836, 6.477, 19.834], [0.138, 5.9, 6.514], [1.889, 1.726, 8.585], [2.683, 9.428, 14.458], [4.656, 7.613, 8.695], [2.037, 7.133, 9.143], [7.814, 0.105, 16.349], [9.589, 4.535, 11.722], [2.177, 0.62, 5.909], [10.296, 10.442, 9.191], [7.059, 4.157, 12.247], [1.786, 1.404, 11.942], [7.948, 3.679, 9.804], [8.821, 9.131, 5.832], [3.919, 3.954, 6.261], [5.776, 3.847, 8.309], [0.394, 7.495, 6.164], [2.238, 0.575, 7.517], [6.264, 9.827, 5.649], [4.678, 9.595, 11.336], [7.304, 8.705, 6.277], [3.201, 1.763, 11.228], [0.823, 6.104, 9.502], [0.14, 6.527, 13.022], [8.914, 0.048, 10.049], [6.364, 5.688, 10.301], [3.48, 8.643, 10.777], [2.77, 4.806, 11.314], [7.601, 5.665, 6.359], [6.919, 4.729, 9.113], [8.728, 0.5, 11.62], [5.105, 9.073, 12.786], [7.612, 5.646, 7.982], [3.733, 5.966, 10.704], [9.173, 5.46, 5.913], [10.068, 0.052, 12.488], [2.057, 3.175, 7.9], [10.387, 9.056, 6.32], [0.899, 9.894, 10.354], [5.102, 0.3, 6.305], [6.7, 5.748, 11.912], [5.566, 8.991, 8.655], [1.508, 4.806, 10.277], [1.082, 10.391, 11.911], [8.341, 3.578, 11.382], [7.103, 7.134, 5.822], [3.424, 5.27, 15.243], [1.957, 2.213, 5.487], [9.627, 6.17, 11.87], [1.336, 4.87, 6.003], [5.802, 9.508, 10.166], [8.073, 6.621, 12.076], [3.595, 3.333, 11.499], [10.206, 6.763, 10.463], [3.035, 1.6, 9.663], [7.37, 0.027, 12.269], [6.335, -0.043, 13.951], [8.573, 9.157, 16.441], [7.943, 5.576, 17.196], [1.848, 6.942, 21.952], [10.588, 4.304, 18.044], [8.895, 1.496, 19.889], [8.847, 5.576, 23.428], [10.598, 4.277, 23.057], [5.35, 1.693, 21.955], [5.35, 5.573, 23.424], [10.466, 0.779, 18.841], [1.144, 6.584, 15.488], [10.478, 8.358, 16.475], [9.897, 5.214, 16.372], [7.096, 9.526, 23.054], [7.1, 4.28, 23.055], [2.889, 4.071, 18.672], [7.09, 5.696, 19.182], [7.096, 8.053, 21.662], [0.601, 1.745, 17.093], [1.847, 1.691, 21.957], [1.889, 1.327, 19.462], [1.846, 8.382, 23.478], [8.846, 0.324, 23.432], [7.383, 7.476, 16.138], [10.639, 5.751, 19.352], [10.596, 9.527, 23.055], [3.598, 2.803, 21.671], [10.598, 2.803, 21.669], [8.844, 8.383, 23.474], [5.351, 3.133, 23.482], [3.434, 7.93, 14.494], [10.489, 6.837, 17.715], [10.644, 9.545, 18.088], [3.882, 8.809, 18.986], [5.344, 0.324, 23.427], [10.598, 8.053, 21.665], [3.598, 8.054, 21.665], [6.22, -0.18, 16.128], [8.847, 6.941, 21.95], [3.922, 0.199, 19.384], [8.732, 3.491, 15.939], [5.347, 6.942, 21.951], [3.599, 4.277, 23.057], [1.412, 9.344, 15.465], [1.848, 5.572, 23.426], [5.39, 6.815, 19.86], [6.982, 1.497, 19.141], [0.42, 4.157, 14.834], [3.4, 2.604, 15.845], [2.423, 2.484, 17.599], [1.881, 6.594, 19.821], [8.848, 3.134, 23.482], [8.421, 0.959, 17.571], [10.595, 5.524, 21.47], [8.247, 0.719, 14.889], [8.848, 1.69, 21.957], [6.018, 10.142, 19.028], [1.847, 3.131, 23.485], [3.59, 0.275, 21.471], [7.386, 3.653, 18.939], [3.598, 5.526, 21.471], [10.593, 0.275, 21.472], [3.61, 5.798, 19.191], [5.347, 8.381, 23.478], [7.095, 0.275, 21.471], [6.99, 3.674, 16.902], [5.162, 1.789, 19.917], [1.844, 0.323, 23.429], [7.099, 5.525, 21.468], [7.1, 2.804, 21.668], [3.596, 9.528, 23.056], [5.813, 4.334, 15.483], [5.519, 6.887, 15.627], [4.338, 3.628, 14.076], [5.581, 8.447, 18.915], [3.646, 0.879, 17.549], [3.833, -0.052, 14.887], [5.432, 5.02, 17.99], [5.275, 7.624, 13.977], [2.826, 6.821, 15.769], [4.71, 1.181, 16.063], [6.811, 8.498, 14.411], [3.493, 6.617, 17.359], [4.784, 5.495, 16.412], [1.159, 5.521, 13.997], [10.077, 2.086, 15.149], [2.412, 4.987, 12.865], [9.18, 6.934, 15.464], [6.008, 2.015, 17.275], [5.528, 6.237, 12.877], [6.833, 7.624, 18.056]]}, "run_times": ["melt and quench of 2 cells with the learned potential PET-MAD, 64 runs (164 atoms): 2,095 to 5,584 s each on 4 vCPUs (AMD EPYC, Intel Xeon).", "r²SCAN relaxation in VASP, 128 runs (164 atoms): 663 to 18,390 s each on 16 vCPUs (AMD EPYC, Intel Xeon).", "HSE06 single point in VASP, 4 runs (164 atoms): 1,049 to 1,639 s each on 16 vCPUs (AMD EPYC, Intel Xeon)."]}